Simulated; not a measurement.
{"formula": "Mg4Ag2In3", "space_group": "P-1", "property": "optical response and colour of a metal", "method": {"name": "r²SCAN", "program": "dft", "known_error": "In our tests on 21 metals, its reflectance near 633 nm missed the measured one by 4 percentage points in the median, but by 19 to 28 in copper, TiN and AuAl₂, and in an earlier test by 38 in VN."}, "notes": ["The spectrum is that of independent particles, without local fields or spin–orbit coupling. The free electrons' damping isn't calculated, but taken as 0.1 eV. The transitions between bands are smeared by 0.1 eV, and their lifetimes, which would smooth peaks and dips, are left out.", "A reflectance is a flat surface's at normal incidence, and the colour is that of its mirror reflection in daylight. They and ε are means over polarisations. The film is free-standing and has that mean ε, and the sunlight is AM1.5G. The sphere is far smaller than the wavelength, and a value for a range is a mean over photon energy. The dip is the lowest clear local minimum from 390 to 750 nm, and its place is only rough.", "r²SCAN puts the filled d bands of Ag too high, so any transitions from them begin too low, in a true metal by some tenths of an eV.", "The lowest plasmon is taken as the first energy at which ε₁ rises through zero with an ε₂ under 2, or under 5 if that zero is sharp. The strongest peak of energy loss can lie far higher. Over 8 eV ε₁ often grazes zero, so the plasmon can be many eV wide, and another zero could have counted. Its energy hasn't been tested against measurement.", "The remaining notes are on the crystal's structure and ground state.", "The crystal's structure is within 0.1 Å of space group C2/m."], "values": {"unscreened_plasma_energy_of_free_electrons_eV": 7.04, "least_unscreened_plasma_energy_over_polarisations_eV": 6.43, "polarisation_of_plasmon_and_onset": "in the direction in which the crystal conducts best", "lowest_plasmon_eV": 10.95, "interband_onset_eV": null, "reflectance_percent": {"450 nm": 82, "550 nm": 81, "633 nm": 78, "650 nm": 78}, "permittivity_at_633_nm": {"ε1": -23, "ε2": 24}, "dip_in_reflectance": {"wavelength_nm": 650, "reflectance_percent": 78}, "interband_ε2": {"0.5 eV": 115, "0.75 eV": 72, "1 eV": 50, "1.25 eV": 36, "1.5 eV": 26, "2 eV": 23, "3 eV": 6.5, "5 eV": 1.5}, "plasmonic_quality_−ε1/ε2_at_633_nm": 0.96, "colour_CIELAB": {"L*": 92, "a*": -1, "b*": -1, "C*": 2}, "sunlight_absorbed_by_an_opaque_piece_percent": 17, "daylight_through_a_10_nm_film_percent": 16, "width_of_hyperbolic_range_eV": 0.0, "absorption_of_a_small_sphere_in_water_um2_per_um3": {"400 to 700 nm": 7.5, "700 to 1350 nm": 2.0}, "mean_interband_ε2_from_800_to_2500_nm": 55}, "structure": {"cell": {"a": 4.377, "b": 5.308, "c": 9.218, "alpha": 104.82, "beta": 90.1, "gamma": 114.08}, "sites": [["Mg", "2i", 0.0017, 0.005, 0.3252], ["Mg", "2i", 0.3313, 0.6627, 0.1078], ["Ag", "2i", 0.3313, 0.6612, 0.7813], ["In", "1a", 0, 0, 0], ["In", "2i", 0.3324, 0.6666, 0.4411]], "relaxed_in": "r²SCAN", "starting_structure": "a calculated one from the Alexandria database"}, "ground_state": {"method": "r²SCAN", "program": "dft", "energy_above_hull_meV_per_atom": 53, "magnetic_order": "none"}, "notes_on_the_results": {"notes": ["The free electrons' plasma energy is 7.04 eV (7.4 at 10° from a, 7.2 at 17° from b and 6.4 nearly perpendicular to the ab plane). The plasmon is given for light polarised in the direction in which the crystal conducts best. With the transitions between bands, the lowest plasmon lies at 10.95 eV, where that polarisation's ε₁ rises through zero and ε₂, with the free electrons' part, is 0.54.", "For light polarised in the direction in which the crystal conducts best, the ε₂ of the transitions between bands is already over 1 at 0.3 eV, the lowest energy that is looked at, so no onset is given. A clear window, in which it stays under 1 just above the plasmon, is looked for only where the plasmon lies under 5 eV.", "At 633 nm, by axis, ε is −28 + 15i at 39° from b, −22 + 34i at 47° from c and −20 + 23i along a. Depending on the polarisation, the reflectance runs from 74 to 85%, a contrast of 10 points by the unrounded values.", "The absorption of a small sphere of it in water has no strong, clear peak between 0.5 and 5 eV, but rises to 288 μm² per μm³ by 5 eV. The sphere's plasmon needs ε₁ near −3.5 and a small ε₂."]}, "run_times": {"this_property": ["r²SCAN single point with independent-particle optics (9 atoms, 320 k-points, 160-point k-mesh for the optics, 114 bands, k·p interpolation between the k-points): 76 s on 16 vCPUs (AMD EPYC)."]}}